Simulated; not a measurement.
{"material": "amorphous SiO₂/largely crystalline HfO₂ with an oxide layer of 50% Ca and 50% Mg, at 10.9×10¹⁴ cations/cm²", "family": "thinner and thicker dipole layers between amorphous silica and largely crystalline hafnia", "design": {"dopant": "Ca", "codopant": "Mg", "share": 50, "cations": 12}, "added_cations_1e14_per_cm2": {"Ca": 5.44, "Mg": 5.44}, "method": "Learned potentials made this structure. NEP89 quenched the two films, and PET-MAD relaxed them, and then, with every mass set to 25 u, melted the middle of the stack at 5000 K, held it at 3200 K for 4.5 ps, cooled it to 1400 K in 9 ps and then to 100 K, and relaxed it. r²SCAN at 500 eV (PAW, Γ point, dipole correction) then relaxed it for up to 12 steps, towards 0.12 eV/Å. Atoms tagged 0 stayed where the potentials put them, and those tagged 2 moved as one body. The undoped stacks' and crystalline oxides' values were calculated beforehand in the DFT code, with the same PAW files. A threshold shift is the vacuum step of a blank, which is the same stack with a layer of HfO₂, less this stack's. The blank's layer has as many cations as this one. What HSE06 adds to the blank is taken from a blank with eight. No cell was tested for whether bonds still join the silica to the hafnia.", "check_against_measurements": "At this dose the method failed its check. With La, Al and Y, mean shifts from the blank were 0.37 V off, where predicting no shift gives 0.29, though the three came out in the measured order. From the stack with no layer, which wasn't the check's zero, they were 0.20 V off. The measured values were interpolated or scaled from other doses, and the other elements and quantities are unchecked at this one. No measured shift was compared for Ca. Measured with Mg alone, in other stacks: −0.2 V (Ritzenthaler et al., ICICDT 2015) and −0.5 V (Sato et al., VLSI Symposium 2008), both at unknown doses.", "limits": "There is no silicon channel, gate metal or fixed charge, and the layer was put at the interface by hand. The potentials have no explicit long-range electrostatics. PET-MAD's energies favour large dipoles more than r²SCAN's do, so it probably exaggerates differences between layers. The slab's free faces can set its gap. The melt's height is fixed by an assumed volume for each oxide, which the added thickness mostly repeats.", "note": "This is one small glass. Its step scatters from glass to glass by 0.6 to 1.2 V, depending on the layer, so only the mean of many is a prediction. A state's shares are as the DFT code divides it among the atoms, and another division would give other shares.", "zero_of_the_shifts": "The blank only adds HfO₂ to HfO₂, which should shift nothing, yet its vacuum step lies 0.41 ± 0.05 V from that of the stack with no layer, for an unknown cause. So the zero of these shifts is unsure by about that much, and those from the blank were mostly more negative than the measured ones.", "threshold_shift_of_all_cells_V": {"mean": -1.0, "standard_error": 0.08, "cells": 127, "mean_from_the_stack_with_no_layer": -0.579}, "r2SCAN": {"vacuum_step_hafnia_less_silica_eV": -0.751, "slab_gap_eV": 4.112, "highest_filled_state_shares": {"O": 0.95, "Si": 0.02, "Hf": 0.02, "Mg": 0.01, "Ca": 0.0}, "lowest_empty_state_shares": {"O": 0.39, "Si": 0.0, "Hf": 0.61, "Mg": 0.0, "Ca": 0.0}, "threshold_shift_V": -0.857, "largest_force_left_eV_per_angstrom": 0.099, "dopants": {"Ca": {"effective_coordination_number": 4.94, "oxygen_bond_angstrom": 2.374, "share_of_its_oxygens_on_Si": 0.65, "share_of_its_oxygens_on_Hf": 0.55}, "Mg": {"effective_coordination_number": 4.01, "oxygen_bond_angstrom": 1.978, "share_of_its_oxygens_on_Si": 0.88, "share_of_its_oxygens_on_Hf": 0.18}}, "Si_O_Si_bridges": 37, "oxygens_on_one_Si": 23, "O_O_bonds": 0}, "structure_from_the_learned_potentials": {"cell_angstrom": [10.5, 10.5, 30.0], "elements": "O Si O O O O Si O O O Si O O O Si O O Si O Si O Si O O O Si O Si Si O Si Si O O O O Si O O O O O Si O O O O O Si Si Si Si O O O O O O O O Si O O Si Si Si O O Si O Si O Hf O O O Hf Hf Hf O O O Hf Hf O O O Hf Hf O O Hf O O O O Hf O O Hf Hf Hf O O O O O O Hf O Hf O O O O O Hf O Hf Hf O Hf O Hf O O O O O O Hf O Hf O O O O O Hf Hf O O O O O Mg O Ca Mg Mg O Ca Ca Mg O Mg Ca O Mg O O O O Ca Ca O O O", "tags": "101011110110010110111010100010111101110000100001001010100100000101101100222222211122122112121111122112221122211121212121212121212211221212111211111111111111111111111111", "positions_angstrom": [[7.002, 1.591, 11.533], [9.276, 6.598, 9.129], [1.332, 10.263, 10.568], [2.996, 5.014, 5.412], [5.571, 1.524, 14.759], [6.628, 6.74, 11.976], [7.902, 5.8, 11.747], [0.833, 6.369, 17.043], [1.563, 6.036, 7.143], [8.922, 6.495, 10.682], [0.257, 6.094, 15.56], [9.256, 2.443, 7.697], [2.486, 1.594, 9.136], [9.035, 10.465, 10.352], [8.118, 1.306, 7.586], [10.144, 9.888, 12.566], [3.124, 5.213, 12.389], [5.619, 5.34, 8.683], [9.183, 5.75, 15.721], [2.78, 0.412, 10.224], [7.658, 4.282, 11.379], [3.418, 9.474, 7.666], [0.074, 2.507, 14.25], [8.483, 7.932, 8.611], [5.599, 6.264, 17.054], [4.455, 5.193, 6.115], [5.246, 6.572, 5.753], [1.819, 4.564, 6.48], [5.678, 7.228, 15.766], [4.248, 5.209, 7.773], [9.687, 1.434, 15.202], [0.756, 3.253, 10.633], [1.088, 4.805, 14.925], [10.461, 1.868, 11.157], [0.328, 7.123, 9.076], [8.766, 5.887, 13.174], [10.394, 0.202, 11.214], [2.3, 3.064, 11.112], [0.644, 3.569, 8.984], [4.739, 2.2, 7.829], [10.146, 8.079, 6.701], [4.772, 8.794, 7.09], [8.014, 5.526, 14.616], [6.522, 4.073, 8.164], [7.016, 1.912, 6.552], [3.622, 9.763, 9.269], [6.17, 6.789, 8.211], [6.621, 9.656, 10.78], [5.922, 2.996, 7.073], [5.887, 7.631, 6.838], [7.477, 0.477, 10.433], [8.675, 8.676, 7.185], [0.119, 0.148, 15.46], [8.685, 10.321, 7.234], [3.85, 0.482, 11.411], [0.257, 4.085, 6.376], [2.465, 3.141, 7.001], [0.084, 4.37, 11.545], [2.119, 8.528, 7.519], [7.323, 1.287, 9.0], [10.026, 3.853, 7.83], [3.101, 0.407, 6.933], [5.366, 3.873, 5.813], [1.433, 3.206, 14.826], [0.922, 7.451, 7.582], [5.634, 10.412, 15.501], [5.563, 9.78, 13.884], [9.201, 5.213, 8.23], [3.227, 3.609, 12.352], [5.281, 5.103, 10.204], [3.167, 1.871, 7.681], [7.318, 8.254, 6.347], [9.818, 2.591, 23.058], [8.463, 9.594, 24.519], [3.212, 6.09, 24.529], [8.462, 6.09, 24.52], [9.83, 6.089, 23.052], [7.161, 4.338, 24.158], [9.83, 9.592, 23.05], [9.315, 6.108, 20.807], [4.096, 4.296, 18.842], [6.632, 7.357, 19.618], [1.916, 7.84, 24.159], [7.167, 7.841, 24.15], [1.312, 4.828, 19.58], [8.404, 0.854, 22.568], [6.013, 2.593, 24.587], [10.481, 6.131, 18.956], [8.224, 8.078, 20.432], [3.154, 4.333, 22.578], [9.442, 7.986, 18.8], [1.908, 0.842, 24.166], [9.172, 2.237, 16.511], [4.416, 9.565, 20.957], [4.157, 10.371, 16.27], [7.367, 2.287, 19.858], [5.596, 2.829, 19.03], [0.76, 2.591, 24.588], [5.683, 4.338, 22.774], [7.118, 2.334, 15.828], [2.906, 4.109, 20.428], [4.578, 6.091, 23.056], [0.434, 4.338, 22.775], [6.022, 6.096, 24.578], [2.346, 9.638, 14.46], [4.635, 1.043, 18.907], [3.166, 7.843, 22.574], [5.682, 0.845, 22.774], [4.566, 2.592, 23.065], [4.435, 2.649, 20.984], [3.371, 0.877, 20.433], [4.044, 7.793, 18.702], [6.023, 9.589, 24.58], [6.472, 4.652, 19.884], [5.693, 7.842, 22.762], [9.982, 0.676, 18.909], [7.161, 0.844, 24.157], [9.642, 2.65, 20.953], [4.577, 9.592, 23.058], [2.244, 0.307, 16.036], [3.204, 2.594, 24.547], [3.119, 8.046, 20.457], [8.405, 4.332, 22.57], [8.34, 4.169, 20.389], [0.771, 6.094, 24.582], [9.752, 9.543, 20.962], [3.212, 9.594, 24.53], [6.255, 3.292, 17.283], [0.434, 0.845, 22.775], [3.153, 0.854, 22.579], [5.275, 6.073, 18.999], [4.221, 7.276, 15.062], [1.909, 4.338, 24.165], [8.454, 2.593, 24.538], [1.999, 9.883, 20.262], [0.445, 7.841, 22.765], [1.788, 2.377, 16.185], [8.418, 7.843, 22.565], [8.657, 0.842, 20.406], [0.442, 9.424, 19.092], [2.075, 2.313, 19.898], [0.77, 9.588, 24.581], [4.012, 6.121, 20.823], [7.365, 9.871, 20.012], [7.533, 4.004, 14.553], [0.492, 9.238, 14.142], [3.975, 7.974, 11.939], [8.821, 2.881, 12.674], [6.095, 3.348, 10.868], [3.873, 8.673, 13.714], [1.648, 9.569, 17.454], [0.294, 2.747, 18.39], [2.787, 7.635, 16.815], [5.264, 1.226, 12.824], [4.72, 3.049, 12.193], [4.703, 6.23, 11.763], [1.031, 6.08, 12.506], [1.354, 7.532, 19.631], [4.76, 9.252, 10.826], [9.296, 4.498, 18.694], [6.88, 6.681, 14.77], [0.549, 7.292, 14.511], [6.717, 0.494, 16.643], [5.788, 9.584, 18.392], [7.284, 8.716, 12.844], [2.616, 2.994, 13.757], [6.094, 8.746, 16.164], [8.365, 1.238, 14.301]]}, "structure_after_r2SCAN": {"cell_angstrom": [10.5, 10.5, 30.0], "elements": "O Si O O O O Si O O O Si O O O Si O O Si O Si O Si O O O Si O Si Si O Si Si O O O O Si O O O O O Si O O O O O Si Si Si Si O O O O O O O O Si O O Si Si Si O O Si O Si O Hf O O O Hf Hf Hf O O O Hf Hf O O O Hf Hf O O Hf O O O O Hf O O Hf Hf Hf O O O O O O Hf O Hf O O O O O Hf O Hf Hf O Hf O Hf O O O O O O Hf O Hf O O O O O Hf Hf O O O O O Mg O Ca Mg Mg O Ca Ca Mg O Mg Ca O Mg O O O O Ca Ca O O O", "tags": "101011110110010110111010100010111101110000100001001010100100000101101100222222211122122112121111122112221122211121212121212121212211221212111211111111111111111111111111", "positions_angstrom": [[7.172, 1.768, 11.524], [9.276, 6.598, 9.129], [1.399, 10.335, 10.68], [2.996, 5.014, 5.412], [5.8, 1.841, 14.717], [6.694, 6.989, 12.041], [7.948, 6.023, 11.822], [1.156, 6.873, 16.972], [1.563, 6.036, 7.143], [8.934, 6.574, 10.668], [0.579, 6.492, 15.509], [9.256, 2.443, 7.697], [2.486, 1.594, 9.136], [9.154, 10.641, 10.308], [8.118, 1.306, 7.586], [10.108, 10.056, 12.603], [3.228, 5.357, 12.316], [5.619, 5.34, 8.683], [9.512, 6.104, 15.692], [2.841, 0.442, 10.237], [7.669, 4.491, 11.554], [3.418, 9.474, 7.666], [0.225, 2.939, 14.303], [8.483, 7.932, 8.611], [5.914, 6.712, 17.107], [4.455, 5.193, 6.115], [5.246, 6.572, 5.753], [1.819, 4.564, 6.48], [5.96, 7.61, 15.783], [4.248, 5.209, 7.773], [9.886, 1.802, 15.225], [0.844, 3.376, 10.638], [1.407, 5.179, 14.924], [10.575, 2.007, 11.234], [0.328, 7.123, 9.076], [8.934, 6.235, 13.153], [10.457, 0.348, 11.256], [2.404, 3.202, 11.057], [0.644, 3.569, 8.984], [4.739, 2.2, 7.829], [10.146, 8.079, 6.701], [4.772, 8.794, 7.09], [8.295, 5.874, 14.647], [6.522, 4.073, 8.164], [7.016, 1.912, 6.552], [3.622, 9.763, 9.269], [6.17, 6.789, 8.211], [6.749, 9.793, 10.873], [5.922, 2.996, 7.073], [5.887, 7.631, 6.838], [7.586, 0.6, 10.464], [8.675, 8.676, 7.185], [0.37, 0.54, 15.404], [8.685, 10.321, 7.234], [3.969, 0.583, 11.359], [0.257, 4.085, 6.376], [2.465, 3.141, 7.001], [0.209, 4.548, 11.509], [2.119, 8.528, 7.519], [7.323, 1.287, 9.0], [10.026, 3.853, 7.83], [3.101, 0.407, 6.933], [5.366, 3.873, 5.813], [1.632, 3.568, 14.833], [0.922, 7.451, 7.582], [5.865, 10.751, 15.478], [5.752, 10.074, 13.853], [9.201, 5.213, 8.23], [3.329, 3.754, 12.297], [5.351, 5.197, 10.224], [3.167, 1.871, 7.681], [7.318, 8.254, 6.347], [10.242, 3.223, 23.067], [8.888, 10.227, 24.528], [3.637, 6.723, 24.537], [8.887, 6.723, 24.529], [10.255, 6.722, 23.06], [7.586, 4.97, 24.166], [10.255, 10.224, 23.059], [9.751, 6.722, 20.804], [4.513, 4.897, 18.88], [7.07, 7.98, 19.588], [2.34, 8.473, 24.167], [7.592, 8.474, 24.159], [1.752, 5.458, 19.56], [8.829, 1.487, 22.577], [6.438, 3.225, 24.595], [10.888, 6.729, 18.946], [8.648, 8.696, 20.437], [3.579, 4.966, 22.586], [9.846, 8.587, 18.8], [2.333, 1.475, 24.174], [9.35, 2.58, 16.531], [4.832, 10.18, 20.969], [4.378, 10.718, 16.234], [7.808, 2.905, 19.86], [6.013, 3.422, 19.056], [1.185, 3.223, 24.597], [6.108, 4.971, 22.782], [7.326, 2.695, 15.817], [3.316, 4.718, 20.444], [5.003, 6.724, 23.065], [0.859, 4.971, 22.784], [6.447, 6.728, 24.587], [2.56, 9.998, 14.387], [5.072, 1.63, 18.933], [3.591, 8.475, 22.583], [6.107, 1.477, 22.783], [4.991, 3.225, 23.074], [4.86, 3.263, 20.995], [3.799, 1.489, 20.441], [4.463, 8.396, 18.737], [6.448, 10.222, 24.589], [6.913, 5.254, 19.875], [6.118, 8.475, 22.771], [10.415, 1.288, 18.921], [7.586, 1.476, 24.166], [10.078, 3.268, 20.962], [5.002, 10.225, 23.067], [2.49, 0.71, 15.933], [3.629, 3.226, 24.555], [3.523, 8.669, 20.471], [8.83, 4.964, 22.578], [8.776, 4.778, 20.398], [1.196, 6.727, 24.591], [10.188, 10.158, 20.968], [3.636, 10.226, 24.539], [6.554, 3.742, 17.248], [0.859, 1.478, 22.784], [3.578, 1.487, 22.588], [5.686, 6.672, 19.068], [4.498, 7.62, 15.092], [2.334, 4.97, 24.173], [8.879, 3.225, 24.546], [2.435, 10.498, 20.202], [0.87, 8.474, 22.774], [2.013, 2.768, 16.2], [8.842, 8.476, 22.573], [9.09, 1.463, 20.412], [0.839, 10.019, 19.09], [2.501, 2.93, 19.915], [1.195, 10.221, 24.59], [4.445, 6.746, 20.855], [7.8, 10.487, 20.033], [7.782, 4.368, 14.577], [0.692, 9.569, 14.122], [4.02, 8.126, 11.95], [8.99, 3.136, 12.691], [6.215, 3.487, 10.902], [4.053, 8.932, 13.695], [1.935, 10.037, 17.395], [0.737, 3.33, 18.404], [3.16, 8.128, 16.909], [5.43, 1.388, 12.814], [4.807, 3.159, 12.155], [4.805, 6.398, 11.788], [1.196, 6.346, 12.381], [1.784, 8.135, 19.584], [4.889, 9.356, 10.832], [9.727, 5.082, 18.696], [7.183, 7.058, 14.815], [0.793, 7.617, 14.374], [6.942, 0.866, 16.622], [6.183, 10.122, 18.441], [7.543, 8.954, 12.938], [2.741, 3.185, 13.728], [6.367, 9.14, 16.131], [8.581, 1.565, 14.31]]}, "run_times": ["melt and quench of 2 cells with the learned potential PET-MAD, 64 runs (168 atoms): 3,122 to 6,261 s each on 4 vCPUs (AMD EPYC, Intel Xeon).", "r²SCAN relaxation, 127 runs (168 atoms): 114 to 1,164 s each on 16 vCPUs (AMD EPYC, Intel Xeon).", "HSE06 single point, 4 runs (168 atoms): 612 to 856 s each on 16 vCPUs (AMD EPYC, Intel Xeon)."]}